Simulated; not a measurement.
{"formula": "Y2VCo16", "space_group": "R3m", "property": "orbital make-up of the electronic states", "method": {"name": "r²SCAN, with Löwdin's projections of the states", "program": "our DFT code", "known_error": "In our tests on 61 crystals, our DFT code and VASP agreed within 0.05 eV on a centre and 1 point on a share nine times in ten, but another choice of orbitals often changes a share by 10 to 60% of itself, and typically moves a centre by 0.1 eV, or by 0.3 for an early metal's d and 0.7 for a metal's p."}, "notes": ["Our DFT code projects the states on free atoms' orbitals, made orthogonal by Löwdin's method, and our own script averages over energy, so counts and shares are approximate.", "A shell's centre is the mean energy of the middle 80% of its filled states, over all its element's atoms, and its marks are the means around their 10% and 90% points. Its count includes its share of the bonds, so a formally empty shell has one too.", "Energies are from the Fermi level, and states are counted down to −12 eV, or −17 for Y 4d and V 3d. A shell may have gaps between its marks, so its centre is a mean and needn't be a level. Weight in a distant band can pull a mark far out, and the centre too.", "Densities of states are of both spins, and are converged to about 5%, except beside narrow peaks and in dips. Those at the Fermi level are averaged over about 0.1 eV, so beside a steep edge they take in its tail.", "The rest of the states lies in shells that aren't named, such as most elements' outer s, or in no orbital, as between the atoms. Most metals' empty p shells aren't projected on, so their neighbours' counts and shares take in part of that weight.", "The d shell of Y is wide enough to take in part of the neighbours' states, so its weight in the filled states and at the Fermi level can be too high.", "The remaining notes are on the crystal's structure and ground state.", "r²SCAN puts the magnetic metals Cr, Fe and Co too low in energy beside many of their compounds, so one that has been made can seem unstable, most of all where that element is among its competing phases.", "r²SCAN can give a metal moments that are too large, or that the real one lacks, and can choose the wrong order."], "structure": {"cell": {"a": 8.28, "c": 12.199}, "sites": [["Y", "3a", 0, 0, 0], ["Y", "3a", 0, 0, 0.3084], ["V", "3a", 0, 0, 0.5661], ["Co", "3a", 0, 0, 0.7521], ["Co", "9b", 0.1647, 0.8353, 0.8317], ["Co", "9b", 0.1676, 0.8324, 0.1476], ["Co", "9b", 0.1675, 0.8325, 0.4905], ["Co", "18c", 0.0363, 0.3702, 0.3257]], "relaxed_in": "r²SCAN", "starting_structure": "a guess, made by putting other elements into another crystal's structure, and relaxing or resizing it with learned potentials"}, "values": {"filled_shells": {"Y 4d": {"electrons_per_atom": 2.4, "centre_eV": -2.76, "lower_mark_eV": -5.4, "upper_mark_eV": -0.6}, "V 3d": {"electrons_per_atom": 3.9, "centre_eV": -2.57, "lower_mark_eV": -4.7, "upper_mark_eV": -0.4}, "Co 3d": {"electrons_per_atom": 7.8, "centre_eV": -2.85, "lower_mark_eV": -4.7, "upper_mark_eV": -1.0}}, "states_at_the_fermi_level_per_eV_per_atom": 0.91, "mean_states_per_eV_per_atom_in_ranges_from_the_fermi_level": {"−1.5 to 0 eV": 0.85, "−0.3 to 0 eV": 0.83, "0 to 0.3 eV": 0.98, "0 to 1.5 eV": 1.2}, "shares_at_the_fermi_level_percent": {"Co 3d": 76, "V 3d": 7, "Y 4d": 7, "the rest": 11}, "states_at_the_fermi_level_per_eV_per_atom_of_its_element": {"Y 4d": 0.57, "V 3d": 1.2, "Co 3d": 0.82}}, "ground_state": {"method": "r²SCAN", "program": "our DFT code", "energy_above_hull_meV_per_atom": 10, "magnetic_order": "ferrimagnetic"}, "notes_on_the_results": {"notes": ["Within 1.5 eV of the Fermi level the density of states, per eV and atom and averaged over about 0.1 eV, is highest (1.43) at +0.85 eV. Within 1.5 eV of the Fermi level it is lowest (0.68) at the upper end of that range."]}, "run_times": {"this_property": ["Our DFT code, r²SCAN single point with density of states (19 atoms, 6×6×6 k-mesh, 11×11×11 k-mesh for the density of states, spin-polarised): 10 min on 16 vCPUs (Intel Xeon)."]}}